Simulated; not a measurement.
{"formula": "Sr4Se3", "space_group": "R-3m", "property": "relaxed structure and formation energy", "method": {"name": "r²SCAN+rVV10", "program": "dft", "known_error": "On layered crystals in our tests, it missed measured formation enthalpies by 0.08 eV per atom and volumes by 1.9% on average. Its competing phases and elements may have used any of our builds. Put on one zero, their energies agreed within 0.13 meV per atom in nine of ten, but about one magnetic run in fifty ended in another state."}, "notes": ["A learned potential took the relaxation's first steps, and DFT finished it. No distortion of lower symmetry was looked for, except any that an order of spins or orbitals brings, so the crystal may be unstable against one.", "The hull is built from a list of measured and predicted phases of these elements, in the same method. Most of those were relaxed by a learned potential and then loosely by DFT, which in a few left the potential's cell as it was.", "The states at the Fermi level are averaged over about 0.1 eV.", "A label such as Sr1 counts that element's sites, in the structure's order.", "The formation energy is relative to fcc Sr (ferromagnetic in r²SCAN+rVV10, unlike the real metal; the moments lower that metal by about 8 meV per Sr atom) and trigonal Se.", "Our list of phases has no other structure of this formula, so none was compared."], "caution": "Some of these results are doubtful; see the notes after them.", "structure": {"cell": {"a": 4.385, "c": 43.295}, "sites": [["Sr", "6c", 0, 0, 0.1259], ["Sr", "6c", 0, 0, 0.375], ["Se", "3a", 0, 0, 0], ["Se", "6c", 0, 0, 0.2495]], "relaxed_in": "r²SCAN+rVV10", "before_relaxation": {"source": "a calculated one from the Alexandria database", "space_group": "R-3m", "cell": {"a": 4.421, "c": 43.505}, "sites": [["Sr", "6c", 0, 0, 0.1261], ["Sr", "6c", 0, 0, 0.3751], ["Se", "3a", 0, 0, 0], ["Se", "6c", 0, 0, 0.249]]}}, "values": {"formation_energy_eV_per_atom": -2.002, "energy_above_hull_meV_per_atom": 45, "cohesive_energy_eV_per_atom": 4.27, "band_gap_eV": 0.0, "states_at_fermi_level_per_eV_per_atom": 0.2, "unenhanced_sommerfeld_coefficient_mJ_per_K2_per_mol_of_atoms": 0.47, "density_g_per_cm3": 4.06, "volume_Å3_per_atom": 34.34, "magnetic_order": "none", "dimensions_of_bonding": 2, "is_polar": false, "nearest_neighbours_Å": {"Sr–Se": 3.11}, "neighbours": {"Sr1": "3 Se at 3.12 Å [SrSe₃, with angles of 89°]", "Sr2": "6 Se (3 at 3.11 and 3 at 3.12 Å) [SrSe₆ octahedron]", "Se1": "6 Sr at 3.11 Å", "Se2": "6 Sr at 3.12 Å"}, "lowest_mixture_of_other_formulas": [{"formula": "SrSe", "space_group": "Fm-3m", "share_of_atoms": 0.857, "formation_energy_eV_per_atom": -2.388, "structure_is_from": "the Materials Project"}, {"formula": "Sr", "share_of_atoms": 0.143}], "energy_above_that_mixture_meV_per_atom": 45}, "notes_on_the_results": {"notes": ["Through its 3 Se, Sr1 shares edges with 3 Sr, and corners with 9 Sr (Sr–Se–Sr 89 to 180°). Through its 6 Se, Sr2 shares edges with 12 Sr, and corners with 6 Sr (Sr–Se–Sr 180°).", "The strongest bonds, judged by their lengths, form layers, and the shortest contact between those is Sr–Sr at 4.35 Å.", "The relaxed crystal is itself among the listed phases, one from Alexandria.", "No moments survive from a start with parallel spins.", "It has no gap, as the valence and conduction bands overlap, by at least 0.21 eV.", "The Sr–Sr contact of 4.35 Å isn't counted as a bond, but is at most 5% longer than the bonds in Sr metal, so the crystal's bonding may well be three-dimensional after all."]}, "run_times": {"relaxation_and_ground_state": ["The learned potential PET-MAD, first guess at the structure, which DFT may not use (7 atoms): 17 s on 4 vCPUs (AMD EPYC).", "r²SCAN+rVV10 single point, 3 runs (7 atoms): from 3 s (128 k-points, light settings) to 10 s (128 k-points, spin-polarised, light settings) on 4 vCPUs (Intel Xeon 6975P-C), summing to 20 s.", "r²SCAN+rVV10 relaxation, 3 runs (7 atoms): from 8 s (196 k-points, 4 steps) to 27 s (432 k-points, 4 steps) on 4 vCPUs (Intel Xeon), summing to 44 s.", "r²SCAN+rVV10 single point with band energies, 3 runs (7 atoms, 196 k-points): from 6 s (bands at 21 k-points) to 2.2 min (bands at 339 k-points) on 4 vCPUs, summing to 2.5 min.", "Together these used 16 vCPU-minutes."]}}